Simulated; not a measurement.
{"conductor": "Ag (fcc)", "boundary": "Σ9 (771)/(-5-57)[1-10] asymmetric tilt boundary", "disorientation_deg": 38.9, "series": ["The resistance of grain boundaries in Ag (fcc): the misorientation of the (114) twin, on other planes through [1-10]", "The resistance of the Σ9 (771)/(-5-57)[1-10] asymmetric tilt boundary in cubic conductors"], "method": "Landauer transmission at zero bias between two semi-infinite perfect crystals, from plane-wave PAW DFT in our DFT code, in r²SCAN, PBEsol and LAK (the meta-GGA of Lebeda, Aschebrock and Kümmel), all on one structure. The junction's potential comes from a slab of 135 atoms, with about 15 Å or more of each crystal, k-points that span 38 Å or more, a Gaussian smearing of 0.1 eV and no search for lower electronic states. Each crystal's potential comes from a bulk run of its own. The plane waves fade out smoothly around 420 eV in r²SCAN, 330 eV in PBEsol and 570 eV in LAK. The conductance per area, G, is averaged over the electrons' energies at 300 K, with the atoms at rest, and is summed over 754 inequivalent k-points in r²SCAN, which the program refined. With G₁ and G₂ the perfect crystals' ballistic conductances, the specific resistance is 1/G − (1/G₁ + 1/G₂)/2, a formula that takes the arriving electrons' directions to be randomised. 1 fΩ m² is 10⁻¹⁵ Ω m². In r²SCAN, PBEsol and LAK we left out the program's second self-consistent run, at 300 K and on refined k-points.", "structure_found_by": "The clean boundary is flat, ordered and at 0 K. 8,552 trials on interatomic potentials, ranked by the learned potential PET-MAD, proposed its forms. r²SCAN relaxed the best in a periodic bicrystal, whose boundaries are about 14 Å apart, and this is the lowest that ended soundly, or the simplest that ties with it. It was then set between two perfect crystals at r²SCAN's lattice, which were held at the offset of that bicrystal's grains, and r²SCAN relaxed the 26 Å between them again, in a slab with about 7 Å or more of each.", "tests": "On 15 ordered grain boundaries in 11 conductors, 25 Å of each crystal in the slab changed the resistance by at most 0.5%. Relaxing a region about 10 Å thicker around each of those boundaries changed its resistance by at most 2%. As a second code, SIESTA with TBtrans repeated 200 of our smaller ordered boundaries in PBEsol, on the same structures and by the same formula. Of those, 95 had a guest, and 183 were drawn at random. It gave no result on 2 more. Our DFT code's whole resistance differed from SIESTA's by a median 1.3%, and by at most 20%.", "lab_check": "This method missed its lab check. As a share of what measured polycrystals show for each boundary crossed, which is itself uncertain by up to twofold, the median resistance of clean coincidence boundaries was about 90% in Al, 20% in Cu and 20% in Ni. Against less certain measurements it was about 50% in Au and 80% in Mo. Aluminium's coherent twin resisted 9 times as much as in its one measurement, in each of two programs. Earlier studies by this method missed too, as real boundaries in bulk metals resisted more than the calculated ones.", "doubts": ["Some of these results are doubtful; see the notes after them."], "results": {"r²SCAN": {"specific_resistance_fOhm_m2": 0.208, "conductance_per_fOhm_m2": 0.747, "perfect_crystal's_ballistic_conductance_per_fOhm_m2": {"lower grain": 0.904, "upper grain": 0.865}, "percent_of_channels_reflected": {"lower grain": 17.4, "upper grain": 13.7}, "percent_that_must_reflect_for_want_of_a_channel_at_the_same_wavevector_of_this_cell": {"lower grain": 6.0, "upper grain": 2.0}, "program's_estimate_of_the_k_sum's_error_in_the_conductance_percent": 0.4}, "PBEsol": {"specific_resistance_fOhm_m2": 0.225, "conductance_per_fOhm_m2": 0.7348, "perfect_crystal's_ballistic_conductance_per_fOhm_m2": {"lower grain": 0.901, "upper grain": 0.861}, "percent_of_channels_reflected": {"lower grain": 18.5, "upper grain": 14.6}, "percent_that_must_reflect_for_want_of_a_channel_at_the_same_wavevector_of_this_cell": {"lower grain": 7.0, "upper grain": 2.0}, "program's_estimate_of_the_k_sum's_error_in_the_conductance_percent": 0.4}, "LAK": {"specific_resistance_fOhm_m2": 0.198, "conductance_per_fOhm_m2": 0.7538, "perfect_crystal's_ballistic_conductance_per_fOhm_m2": {"lower grain": 0.905, "upper grain": 0.868}, "percent_of_channels_reflected": {"lower grain": 16.7, "upper grain": 13.2}, "percent_that_must_reflect_for_want_of_a_channel_at_the_same_wavevector_of_this_cell": {"lower grain": 6.0, "upper grain": 2.0}, "program's_estimate_of_the_k_sum's_error_in_the_conductance_percent": 0.3}}, "range_across_methods_as_percent_of_their_mean": 12.9, "resistivity_that_one_such_boundary_across_a_line_every_10_nm_would_add_uOhm_cm": {"r²SCAN": 2.08, "PBEsol": 2.25, "LAK": 1.98}, "copper_calculated_likewise": {"boundary": "Σ9 (771)/(-5-57)[1-10] asymmetric tilt boundary", "specific_resistance_fOhm_m2": {"r²SCAN": 0.21, "PBEsol": 0.207, "LAK": 0.217}, "this_boundary's_over_that": {"r²SCAN": 0.99, "PBEsol": 1.1, "LAK": 0.91}}, "the_boundary": {"about": "In r²SCAN, for the clean boundary in the periodic bicrystal. A bond joins atoms within 3.5 Å. An atom is disturbed if its neighbours lie, as a root mean square, over a tenth of the shortest bond from their places in either grain.", "lattice_constants_A": [4.105, 4.105, 4.105], "energy_J_m2": 0.467, "excess_volume_A3_per_A2": 0.29, "repeat's_area_A2": 41.9, "the_boundary's_plane_is": "no mirror or glide plane", "disturbed_atoms_per_nm2": 31.0, "net_bonds_missing_per_nm2": 16.7, "shortest_distances_A": {"bicrystal": {"Ag–Ag": 2.66}, "bulk": {"Ag–Ag": 2.9}}}, "its_electrons": {"method": "r²SCAN", "percent_reflected_at_0.15_eV_below_the_Fermi_level_at_it_and_0.15_eV_above": [15, 16, 17], "least_and_most_Bader_charge_e": {"between_the_crystals": {"Ag": [-0.03, 0.02]}, "in_the_lower_crystal": {"Ag": 0.0}}}, "structure": {"repeat_in_the_plane_A": [[2.9027, 0.0, 0.0], [1.4514, 14.4408, 0.0]], "lower_crystal": {"fills_the_heights_below_A": 1.54, "vectors_A": [[-2.9027, 0.0, 0.0], [-1.4514, -14.4408, 0.0], [0.0, -4.0843, 0.4126]], "atoms_A": [["Ag", 1.451, 2.042, 7.522]]}, "atoms_between_A": [["Ag", 1.451, 1.465, 1.746], ["Ag", 2.903, 11.818, 2.156], ["Ag", 2.903, 7.721, 2.571], ["Ag", 2.903, 3.649, 2.984], ["Ag", 1.451, 14.016, 3.389], ["Ag", 1.451, 9.913, 3.801], ["Ag", 1.451, 5.817, 4.236], ["Ag", 1.451, 1.763, 4.636], ["Ag", 2.903, 12.126, 5.028], ["Ag", 2.903, 7.995, 5.452], ["Ag", 2.903, 3.92, 5.895], ["Ag", 1.451, 14.327, 6.274], ["Ag", 1.451, 10.218, 6.648], ["Ag", 1.451, 6.07, 7.134], ["Ag", 1.451, 2.049, 7.557], ["Ag", 2.903, 12.458, 7.902], ["Ag", 2.903, 8.284, 8.299], ["Ag", 2.903, 4.155, 8.851], ["Ag", 2.903, 0.204, 9.199], ["Ag", 1.451, 10.53, 9.441], ["Ag", 1.451, 6.37, 9.987], ["Ag", 1.451, 2.252, 10.58], ["Ag", 2.903, 12.827, 10.805], ["Ag", 2.903, 8.613, 11.15], ["Ag", 2.903, 4.497, 11.764], ["Ag", 1.451, 10.825, 12.153], ["Ag", 2.903, 0.326, 12.406], ["Ag", 1.451, 6.762, 12.768], ["Ag", 1.451, 2.609, 13.395], ["Ag", 2.903, 12.645, 13.852], ["Ag", 1.451, 10.111, 14.7], ["Ag", 2.903, 7.685, 14.99], ["Ag", 1.451, 5.169, 15.096], ["Ag", 1.451, 0.356, 15.704], ["Ag", 2.903, 2.796, 15.776], ["Ag", 1.451, 12.368, 16.403], ["Ag", 2.903, 9.835, 17.074], ["Ag", 1.451, 7.348, 17.399], ["Ag", 2.903, 4.907, 17.692], ["Ag", 1.451, 2.415, 18.163], ["Ag", 0.0, -0.028, 18.376], ["Ag", 2.903, 11.957, 18.935], ["Ag", 1.451, 9.446, 19.481], ["Ag", 2.903, 6.955, 19.837], ["Ag", 1.451, 4.486, 20.19], ["Ag", 2.903, 2.002, 20.595], ["Ag", 2.903, 13.99, 20.94], ["Ag", 1.451, 11.521, 21.435], ["Ag", 2.903, 9.02, 21.909], ["Ag", 1.451, 6.532, 22.29], ["Ag", 2.903, 4.056, 22.665], ["Ag", 1.451, 1.58, 23.065], ["Ag", 1.451, 13.559, 23.46], ["Ag", 2.903, 11.084, 23.917], ["Ag", 1.451, 8.592, 24.354], ["Ag", 2.903, 6.106, 24.749], ["Ag", 1.451, 3.629, 25.137], ["Ag", 2.903, 1.156, 25.544], ["Ag", 2.903, 13.127, 25.957], ["Ag", 1.451, 10.647, 26.387], ["Ag", 2.903, 8.159, 26.807], ["Ag", 1.451, 5.673, 27.214], ["Ag", 2.903, 3.198, 27.614]], "upper_crystal": {"fills_the_heights_above_A": 27.825, "vectors_A": [[2.9027, 0.0, 0.0], [1.4514, 14.4408, 0.0], [-1.4514, -2.4797, 0.4126]], "atoms_A": [["Ag", 2.903, -2.925, 21.43]]}}, "notes_on_the_results": {"doubts": ["A lower candidate was set aside, since its grains had distorted to their middles or its relaxation hadn't ended."]}, "run_times": ["r²SCAN relaxation between two leads, in our DFT code (97 atoms): 492 s on 32 vCPUs (Intel Xeon).", "r²SCAN transmission in our DFT code (135 atoms): 132 s on one H100.", "PBEsol transmission in our DFT code (135 atoms): 127 s on one H100.", "LAK transmission in our DFT code (135 atoms): 198 s on one H100."]}